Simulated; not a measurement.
{"material": "amorphous SiO₂/largely crystalline HfO₂ with an oxide layer of 75% Li and 25% Ta", "family": "dipole layers between amorphous silica and largely crystalline hafnia", "design": {"dopant": "Ta", "codopant": "Li", "share": 75}, "added_cations_1e14_per_cm2": {"Li": 5.44, "Ta": 1.81}, "method": "Learned potentials made this structure. NEP89 quenched the two films, and PET-MAD relaxed them, and then, with every mass set to 25 u, melted the middle of the stack at 5000 K, held it at 3200 K for 4.5 ps, cooled it to 1400 K in 9 ps and then to 100 K, and relaxed it. r²SCAN at 500 eV (PAW, Γ point, dipole correction) then relaxed it for up to 12 steps, towards 0.12 eV/Å. Atoms tagged 0 stayed where the potentials put them, and those tagged 2 moved as one body. The undoped stacks' and crystalline oxides' values were calculated beforehand in the DFT code, with the same PAW files. A threshold shift is the vacuum step of a blank, which is the same stack with a layer of HfO₂, less this stack's.", "check_against_measurements": "This method missed its check: for six elements, differences between mean shifts were 0.32 V off, where 0.25 was allowed and predicting no change gives 0.44. That supports a large change's direction, and not its size. The other quantities are unchecked. No measured shift was compared for Li.", "limits": "There is no silicon channel, gate metal or fixed charge, and the layer was put at the interface by hand. The potentials have no explicit long-range electrostatics. PET-MAD's energies favour large dipoles more than r²SCAN's do, so it probably exaggerates differences between layers. The slab's free faces can set its gap. The melt's height is fixed by an assumed volume for each oxide, which the added thickness mostly repeats.", "note": "This is one small glass. Its step scatters from glass to glass by 0.6 to 1.2 V, depending on the layer, so only the mean of many is a prediction. A state's shares are as the DFT code divides it among the atoms, and another division would give other shares.", "zero_of_the_shifts": "The blank only adds HfO₂ to HfO₂, which should shift nothing, yet its vacuum step lies 0.26 ± 0.05 V from that of the stack with no layer, for an unknown cause. So the zero of these shifts is unsure by about that much, and those from the blank were mostly more negative than the measured ones.", "threshold_shift_of_all_cells_V": {"mean": -0.899, "standard_error": 0.077, "cells": 127, "mean_from_the_stack_with_no_layer": -0.644}, "r2SCAN": {"vacuum_step_hafnia_less_silica_eV": -0.524, "slab_gap_eV": 4.584, "highest_filled_state_shares": {"Si": 0.01, "O": 0.93, "Hf": 0.01, "Ta": 0.02, "Li": 0.03}, "lowest_empty_state_shares": {"Si": 0.0, "O": 0.4, "Hf": 0.6, "Ta": 0.0, "Li": 0.0}, "threshold_shift_V": -1.393, "largest_force_left_eV_per_angstrom": 0.11, "dopants": {"Li": {"effective_coordination_number": 3.41, "oxygen_bond_angstrom": 1.94, "share_of_its_oxygens_on_Si": 0.56, "share_of_its_oxygens_on_Hf": 0.39}, "Ta": {"effective_coordination_number": 4.46, "oxygen_bond_angstrom": 1.897, "share_of_its_oxygens_on_Si": 0.5, "share_of_its_oxygens_on_Hf": 0.3}}, "Si_O_Si_bridges": 43, "oxygens_on_one_Si": 10, "O_O_bonds": 0}, "structure_from_the_learned_potentials": {"cell_angstrom": [10.5, 10.5, 28.0], "elements": "Si Si O O Si O Si O O O O O Si O O O Si O O O O Si O O Si O O O O O Si O O O O O O Si O O Si O O O Si O O O O O O Si O Si O O O Si O Si Si O Si Si Si Si Si O Si O Si O O O O Hf O Hf O O Hf O O Hf Hf Hf O Hf Hf O Hf O O O O O O O O Hf Hf O O O Hf Hf O Hf O O O O O Hf O O Hf Hf O O O Hf O O O O O Hf O O O Hf Hf O O O O Hf Hf Hf O O O O Ta Li Li Li O O O O Li Li O Li Ta O O O", "tags": "1110110010101001010011110011100110001110111001110010000001111010000001102221222211111211211112222121222122122211211222111121112111222122112121211111111111111111", "positions_angstrom": [[0.913, 7.668, 10.531], [9.737, 3.802, 11.504], [9.777, 7.646, 9.935], [8.092, 8.083, 7.762], [0.123, 2.476, 9.011], [8.255, 10.391, 11.411], [3.524, 4.917, 7.788], [3.116, 3.634, 6.843], [1.996, 8.62, 9.712], [4.098, 6.416, 5.296], [4.385, 3.224, 11.532], [0.769, 2.7, 5.867], [3.894, 7.916, 13.67], [2.774, 8.664, 6.266], [2.64, 6.227, 7.429], [7.647, 1.719, 9.691], [5.498, 5.743, 5.928], [0.197, 3.622, 10.172], [1.29, 6.825, 5.34], [4.812, 10.078, 5.86], [4.516, 7.15, 12.304], [4.842, 3.474, 10.044], [0.304, 4.083, 12.67], [3.289, 0.083, 10.986], [6.309, 0.128, 6.054], [5.06, 5.32, 7.435], [6.58, 8.751, 12.266], [5.991, 3.627, 14.297], [3.601, 4.38, 9.335], [6.863, 2.955, 7.497], [2.055, 2.389, 6.823], [5.135, 2.122, 9.185], [3.998, 9.515, 13.35], [10.346, 6.828, 7.681], [1.585, 2.335, 8.381], [8.13, 5.674, 8.775], [1.524, 6.23, 10.752], [6.978, 10.311, 12.507], [5.646, 0.619, 12.024], [6.619, 6.899, 5.872], [8.79, 1.206, 10.672], [10.112, 1.103, 9.723], [6.672, 6.757, 10.699], [3.594, 10.123, 8.295], [2.75, 7.057, 6.035], [0.568, 8.419, 11.918], [6.233, 4.296, 10.03], [4.753, 8.586, 10.158], [6.418, 1.572, 5.295], [9.166, 7.465, 5.44], [7.474, 0.492, 13.858], [3.431, 10.082, 6.689], [10.021, 4.987, 5.93], [7.791, 7.989, 6.155], [2.642, 0.963, 6.325], [6.151, 4.342, 5.321], [6.517, 0.387, 7.639], [5.617, 7.824, 11.327], [2.351, 7.478, 13.686], [3.391, 9.463, 9.787], [4.072, 0.328, 12.407], [9.66, 3.036, 7.85], [7.379, 5.383, 10.209], [9.029, 7.041, 8.601], [10.364, 6.546, 6.07], [6.956, 3.012, 5.864], [6.589, 1.735, 8.525], [8.534, 3.008, 5.468], [9.867, 3.431, 6.275], [9.06, 2.345, 11.784], [10.301, 4.485, 14.194], [7.341, 9.453, 5.602], [5.743, 7.368, 22.699], [8.136, 9.117, 20.692], [2.936, 0.367, 22.646], [5.699, 3.506, 16.363], [5.414, 2.118, 20.888], [9.552, 0.364, 21.177], [5.743, 0.368, 22.699], [2.886, 9.119, 20.69], [10.296, 7.439, 17.318], [9.983, 6.054, 13.95], [0.809, 4.337, 15.446], [3.202, 2.121, 18.525], [8.61, 1.656, 15.014], [6.887, 9.117, 22.276], [0.97, 5.946, 18.029], [8.02, 2.084, 18.477], [4.301, 7.368, 21.172], [8.556, 4.88, 11.234], [2.973, 9.23, 18.504], [3.564, 5.797, 16.788], [9.148, 7.37, 19.075], [5.414, 5.617, 20.887], [2.885, 2.119, 20.69], [0.494, 0.364, 22.702], [2.885, 5.621, 20.69], [3.239, 4.845, 13.381], [8.184, 3.868, 22.651], [7.672, 5.584, 18.409], [1.639, 5.615, 22.277], [5.743, 3.869, 22.701], [0.164, 9.116, 20.889], [9.454, 0.377, 19.027], [6.888, 5.617, 22.277], [1.638, 2.115, 22.277], [9.059, 9.13, 17.071], [6.888, 2.116, 22.278], [0.493, 3.866, 22.705], [2.934, 3.867, 22.645], [3.798, 7.315, 18.939], [6.659, 7.538, 18.2], [8.135, 2.119, 20.693], [2.826, 5.427, 18.571], [10.18, 0.538, 15.351], [2.935, 7.368, 22.648], [9.551, 7.365, 21.177], [4.302, 3.868, 21.173], [1.773, 3.555, 18.14], [2.017, 0.729, 17.514], [9.3, 3.948, 19.041], [0.021, 4.12, 17.384], [0.163, 5.615, 20.89], [9.227, 8.686, 13.637], [4.672, 1.99, 17.252], [9.103, 5.672, 16.994], [0.163, 2.116, 20.892], [5.007, 7.176, 16.845], [6.831, 3.702, 18.414], [4.028, 0.324, 19.153], [0.495, 7.365, 22.702], [1.64, 9.114, 22.276], [9.551, 3.865, 21.178], [1.042, 8.897, 18.1], [8.184, 7.368, 22.652], [8.184, 0.366, 22.65], [4.31, 9.105, 17.073], [7.856, 9.12, 18.646], [4.303, 0.369, 21.174], [0.068, 0.172, 17.261], [5.413, 9.118, 20.886], [6.915, 0.356, 18.481], [8.135, 5.62, 20.692], [6.237, 5.468, 16.82], [0.241, 7.78, 13.812], [5.302, 0.261, 17.583], [1.922, 4.542, 10.416], [2.694, 4.941, 15.258], [9.692, 2.2, 17.169], [3.757, 3.277, 15.395], [3.526, 1.516, 13.38], [7.247, 2.133, 16.396], [9.142, 8.677, 11.719], [3.177, 1.454, 15.45], [0.624, 8.057, 15.63], [2.7, 6.191, 12.25], [4.285, 3.384, 13.533], [9.061, 3.492, 14.457], [4.1, 3.926, 19.091], [4.83, 7.503, 14.904]]}, "structure_after_r2SCAN": {"cell_angstrom": [10.5, 10.5, 28.0], "elements": "Si Si O O Si O Si O O O O O Si O O O Si O O O O Si O O Si O O O O O Si O O O O O O Si O O Si O O O Si O O O O O O Si O Si O O O Si O Si Si O Si Si Si Si Si O Si O Si O O O O Hf O Hf O O Hf O O Hf Hf Hf O Hf Hf O Hf O O O O O O O O Hf Hf O O O Hf Hf O Hf O O O O O Hf O O Hf Hf O O O Hf O O O O O Hf O O O Hf Hf O O O O Hf Hf Hf O O O O Ta Li Li Li O O O O Li Li O Li Ta O O O", "tags": "1110110010101001010011110011100110001110111001110010000001111010000001102221222211111211211112222121222122122211211222111121112111222122112121211111111111111111", "positions_angstrom": [[0.855, 7.684, 10.519], [9.665, 3.772, 11.507], [9.729, 7.678, 9.926], [8.092, 8.083, 7.762], [0.118, 2.468, 9.022], [8.157, 10.373, 11.364], [3.524, 4.917, 7.788], [3.116, 3.634, 6.843], [1.923, 8.624, 9.671], [4.098, 6.416, 5.296], [4.367, 3.227, 11.508], [0.769, 2.7, 5.867], [3.733, 7.955, 13.683], [2.774, 8.664, 6.266], [2.64, 6.227, 7.429], [7.647, 1.745, 9.679], [5.498, 5.743, 5.928], [0.179, 3.59, 10.211], [1.29, 6.825, 5.34], [4.812, 10.078, 5.86], [4.381, 7.16, 12.341], [4.823, 3.458, 10.019], [0.129, 4.055, 12.751], [3.174, 0.08, 10.948], [6.309, 0.128, 6.054], [5.06, 5.32, 7.435], [6.48, 8.726, 12.248], [5.675, 3.718, 14.35], [3.585, 4.378, 9.329], [6.863, 2.955, 7.497], [2.055, 2.389, 6.823], [5.118, 2.105, 9.164], [3.885, 9.536, 13.321], [10.346, 6.828, 7.681], [1.585, 2.335, 8.381], [8.13, 5.674, 8.775], [1.443, 6.233, 10.711], [6.862, 10.293, 12.448], [5.534, 0.577, 11.913], [6.619, 6.899, 5.872], [8.758, 1.183, 10.663], [10.091, 1.084, 9.718], [6.555, 6.711, 10.702], [3.594, 10.123, 8.295], [2.75, 7.057, 6.035], [0.509, 8.418, 11.91], [6.214, 4.27, 9.967], [4.653, 8.543, 10.162], [6.418, 1.572, 5.295], [9.166, 7.465, 5.44], [7.27, 0.513, 13.803], [3.431, 10.082, 6.689], [10.021, 4.987, 5.93], [7.791, 7.989, 6.155], [2.642, 0.963, 6.325], [6.151, 4.342, 5.321], [6.517, 0.387, 7.639], [5.506, 7.785, 11.343], [2.18, 7.532, 13.728], [3.323, 9.452, 9.77], [3.972, 0.335, 12.356], [9.66, 3.036, 7.85], [7.329, 5.379, 10.187], [9.029, 7.041, 8.601], [10.364, 6.546, 6.07], [6.956, 3.012, 5.864], [6.589, 1.735, 8.525], [8.534, 3.008, 5.468], [9.867, 3.431, 6.275], [9.005, 2.31, 11.782], [9.972, 4.528, 14.189], [7.341, 9.453, 5.602], [5.134, 7.376, 22.694], [7.527, 9.125, 20.687], [2.327, 0.375, 22.642], [5.226, 3.521, 16.386], [4.805, 2.126, 20.883], [8.944, 0.372, 21.172], [5.134, 0.376, 22.694], [2.277, 9.126, 20.685], [9.758, 7.433, 17.297], [9.708, 6.091, 13.838], [0.395, 4.408, 15.502], [2.661, 2.13, 18.528], [8.219, 1.745, 15.047], [6.278, 9.125, 22.272], [0.407, 5.946, 18.064], [7.465, 2.069, 18.461], [3.692, 7.376, 21.167], [8.493, 4.852, 11.212], [2.392, 9.259, 18.505], [3.026, 5.831, 16.773], [8.585, 7.364, 19.054], [4.805, 5.625, 20.882], [2.276, 2.127, 20.685], [-0.115, 0.372, 22.698], [2.276, 5.629, 20.685], [2.933, 4.839, 13.22], [7.575, 3.876, 22.646], [7.142, 5.59, 18.412], [1.03, 5.623, 22.272], [5.134, 3.877, 22.696], [-0.445, 9.124, 20.884], [8.874, 0.385, 19.02], [6.279, 5.625, 22.272], [1.03, 2.123, 22.272], [8.54, 9.126, 17.045], [6.279, 2.124, 22.273], [-0.116, 3.874, 22.7], [2.325, 3.875, 22.64], [3.232, 7.328, 18.944], [6.106, 7.56, 18.223], [7.526, 2.126, 20.688], [2.276, 5.443, 18.554], [9.749, 0.576, 15.38], [2.326, 7.376, 22.643], [8.942, 7.373, 21.172], [3.693, 3.876, 21.168], [1.224, 3.551, 18.149], [1.456, 0.697, 17.621], [8.73, 3.97, 19.025], [-0.51, 4.14, 17.392], [-0.446, 5.623, 20.886], [9.098, 8.766, 13.545], [4.076, 1.971, 17.169], [8.56, 5.678, 16.969], [-0.446, 2.124, 20.887], [4.476, 7.204, 16.893], [6.282, 3.681, 18.39], [3.495, 0.335, 19.146], [-0.114, 7.373, 22.697], [1.031, 9.122, 22.271], [8.942, 3.873, 21.173], [0.462, 8.884, 18.124], [7.575, 7.376, 22.647], [7.576, 0.374, 22.645], [3.7, 9.113, 17.051], [7.318, 9.13, 18.629], [3.694, 0.377, 21.169], [-0.465, 0.165, 17.286], [4.805, 9.126, 20.882], [6.356, 0.349, 18.446], [7.526, 5.627, 20.687], [5.699, 5.481, 16.866], [0.049, 7.788, 13.808], [4.719, 0.254, 17.601], [1.938, 4.529, 10.53], [2.306, 4.955, 15.169], [9.147, 2.215, 17.156], [3.381, 3.34, 15.296], [3.415, 1.523, 13.311], [6.741, 2.117, 16.37], [9.103, 8.72, 11.652], [3.011, 1.493, 15.49], [0.259, 7.98, 15.658], [2.528, 6.292, 12.242], [4.038, 3.434, 13.478], [8.704, 3.557, 14.424], [3.55, 3.934, 19.073], [4.608, 7.553, 14.957]]}, "run_times": ["melt and quench of 2 cells with the learned potential PET-MAD, 64 runs (160 atoms): 2,686 to 5,239 s each on 4 vCPUs (AMD EPYC, Intel Xeon).", "r²SCAN relaxation, 127 runs (160 atoms): 99 to 911 s each on 16 vCPUs (AMD EPYC, Intel Xeon).", "HSE06 single point, 3 runs (160 atoms): 622 to 738 s each on 16 vCPUs (Intel Xeon)."]}